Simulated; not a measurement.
{"step": "SiH3N(CH3)2* → N(CH3)2* + SiH3*", "covered_by": "PF3*, 2 in the cell, or 1.8 a nm²", "face": "CoSi₂(111)", "about": "Part of a network of reactions for the thermal atomic layer deposition of CoSi2 on itself. The slab was cut from the crystal at rev-vdW-DF2's lattice (a = 5.349 Å), and is 10.7 Å thick, with its lowest 50% of atoms held and Si outermost. In rev-vdW-DF2 it had the lowest surface energy of 18 endings of 9 low-index faces that aren't polar, each in its smallest cell, at chemical potentials midway between those of the film's equilibria with its two neighbouring solids. In rev-vdW-DF2's tests of this slab with Cl, CO and an adatom, a finer k-mesh than the energies' moved an energy of adsorption by up to 0.02 eV (1.6%), a wider cell (where the site was the same) by 0.01 eV (1.2%), and more held layers by 0.09 eV (7.5%), where the percentages are of those energies' mean size.", "method": "Plane-wave PAW DFT in our DFT code. rev-vdW-DF2 made the structures and vibrations, from starts that learned potentials proposed, and r²SCAN+rVV10, optB88-vdW and RPBE are single points on those structures. optB88-vdW is close kin to rev-vdW-DF2, so their agreement shows little. RPBE has no dispersion, so it binds large fragments too weakly, to the slab and to each other. A star marks what is adsorbed. Energies are electronic, with no zero-point energy unless they say so. PET-MAD ran with D3 dispersion. The slab is Co36Si72, with its lowest 54 atoms held, in a cell of 1.12 nm² by 27.5 Å, with a dipole correction. Its k-mesh is 2×2 shifted for structures and 3×3 shifted for energies, which are extrapolated from a Gaussian smearing of 0.2 eV. Each energy had a search for lower electronic states. rev-vdW-DF2's also tested for a magnet, and the other methods have spin only where it found one. In a bond or a structure the slab's atoms are marked (s) and the layer's (l), and z is from the slab's highest atom under the layer alone. Atoms count as bonded within 1.22 times the sum of their covalent radii plus 0.1 Å, and hollows of different stacking aren't told apart. Wavenumbers are with the slab held still, so by the reduced mass the stretch of a bond to one of its atoms is too low, by up to about half where that atom is much the lighter. The layer is held still too, so the stretch of a heavy atom's bond to one of its light atoms can be several times too low. The layer's copies are spectators, and whatever the equation names is added to them. Every structure has that same count, which stay whole on the slab but are arranged anew, and its energy is taken against the layer alone, as its own search arranged it, which needn't be the lowest way. What is added can squeeze the spectators into the rest of a small cell, which can cost more than on a wide face at this coverage. Only a metal atom that is added, bare or in a complex, may bond to spectators, and not if one of its ligands is their like. Any other bond to one counts as another species, and so as another step. Whether such a layer would form, or last at a process's temperature, isn't tested here. Each reactant and product is at its lowest found, in a cell of its own with the whole layer. But SiH3N(CH3)2* was sought by landing the free molecule, so a lower form may lie behind a barrier. A path may pass through such a form, and the values still count from the given one.", "the_layer_alone_in_rev-vdW-DF2": {"copies_by_their_bonds": {"P to 1 Co": 2}}, "search": "The learned potential PET-MAD began 18 scans and 40 guesses with the bonds half made, tried tops in 80 further arrangements of the spectators, and refined the lowest. DFT tried 1 of its lowest paths, and a lower one may exist. Moves between sites, of the spectators too, are taken to be faster than the step.", "known_errors": ["Against 15 barriers of small molecules on Ru, Rh, Ir and NiAl, derived from measurements (three are those of functionals that match molecular beams, one of them RPBE), the mean absolute error was 0.41 eV (46% of the mean size) in rev-vdW-DF2, 0.50 (55%) in r²SCAN+rVV10, 0.35 (39%) in optB88-vdW and 0.16 (18%) in RPBE. On average rev-vdW-DF2 put the 7 from the gas 0.56 eV (77%) too low, the 5 splittings on the surface 0.29 eV (31%) too low and the 3 recombinations 0.28 eV (22%) too high. In rev-vdW-DF2, 29 differences between them of over 0.2 eV (0.87 on average) were 58% off, and 86% had the right sign. So rev-vdW-DF2 missed our pass mark (0.2 eV and 25%, with differences under 50% off and 85% right in sign). RPBE met it. Trends between faces are barely tested. No measured case had a halogen, a precursor or a large ligand, or was on Mo or a silicide.", "That check is of clean faces. Among spectators only two values were checked, water's binding among O on Ru and CO's barrier to burning among O on Rh (with 0.44 of a layer, against the measured 0.5), and the mean absolute error was 0.18 eV (20% of the mean size) in rev-vdW-DF2, 0.33 (37%) in r²SCAN+rVV10, 0.18 (21%) in optB88-vdW and 0.27 (30%) in RPBE. These are too few for a pass.", "A lower arrangement may exist. A fragment that is no step's reactant has seldom had such a start.", "Of 161 random states and tops on covered faces, a search twice as long from another seed found one lower by over 0.1 eV for 29 (18%), by 1.12 eV at most, and only a higher one for 25. It found one for 1 of the 2 that had none.", "In 14 random cases with no spin in the narrower cells, VASP's r²SCAN+rVV10 gave the saddles' heights over their two ends within 0.008 eV of this program's on average (1.0% of their mean size), and 0.04 eV at worst."], "outcome": "The top is a saddle that was converged on DFT's forces, with a negative curvature along its mode. DFT relaxations from its two sides gave the structures before and after it. Those could stop at 0.05 eV/Å, so either may be a shelf and no true minimum.", "top_above_the_reactants_eV": {"covered": {"rev-vdW-DF2": 0.38, "r²SCAN+rVV10": 0.36, "optB88-vdW": 0.45, "RPBE": 0.45, "range": "0.09 eV, 22% of their mean size (0.09 eV without RPBE)"}}, "top_above_the_free_molecule_eV": {"covered": {"rev-vdW-DF2": -0.49, "r²SCAN+rVV10": -0.57, "optB88-vdW": -0.52, "RPBE": 0.74, "range": "1.31 eV, 226% of their mean size (0.08 eV without RPBE)", "signs": "differ, but only by RPBE's"}}, "rates": {"about": "By transition-state theory, at kT/h over the highest in free energy of the top and the two sides, with no tunnelling, diffusion or count of equivalent paths. Where two fragments meet, a constant is per site, and is to be multiplied by both coverages. The adsorbate's atoms vibrate harmonically on a rigid slab, with imaginary modes and those under 50 cm⁻¹ raised to that, which understates the entropy of what is loosely bound. They leave out the layer's own vibrations and the entropy of its arrangements. The products apart have no energy here, so no rise to them is counted.", "°C": [200, 300, 400], "forward": {"rev-vdW-DF2_zero_point_change_to_the_top_eV": -0.03, "rev-vdW-DF2_prefactor_over_the_top_at_300_°C_per_s": "1.5e+12", "log10_rate_constant_per_s": {"rev-vdW-DF2": [8.4, 9.1, 9.5], "r²SCAN+rVV10": [8.7, 9.3, 9.7], "optB88-vdW": [7.7, 8.5, 9.0], "RPBE": [7.7, 8.5, 9.0], "range": [1.0, 0.8, 0.7], "range_without_RPBE": [1.0, 0.8, 0.7]}}, "from_the_gas": {"about": "Of an ideal gas that is trapped at every collision, and then either leaves or takes this step, on 15 sites a nm². It assumes a free way to where the path begins, which may be a ready hole in the layer, so the real chance may be orders of magnitude lower.", "collisions_per_site_and_s_at_10_Pa": [9300.0, 8500.0, 7800.0], "log10_chance_per_collision_if_the_way_in_is_free": {"rev-vdW-DF2": [-1.4, -2.1, -2.6], "r²SCAN+rVV10": [-0.7, -1.5, -2.0], "optB88-vdW": [-1.2, -1.9, -2.4], "RPBE": [-14.5, -13.0, -11.8], "range": [13.8, 11.5, 9.8], "range_without_RPBE": [0.7, 0.6, 0.6]}}}, "in_rev-vdW-DF2": {"apart": {"SiH3N(CH3)2*": "N to 1 Si", "SiH3*": "Si to 1 Co and 3 Si"}, "along_the_path": {"before": {"eV_against_the_top_on_the_structures_mesh": -0.38, "parting_N5–Si10_Å": 1.83, "bonded": "N to 1 Si"}, "top": {"eV_against_the_top_on_the_structures_mesh": 0.0, "parting_N5–Si10_Å": 1.98, "bonded": "N to 1 Si"}, "after": {"eV_against_the_top_on_the_structures_mesh": -0.5, "parting_N5–Si10_Å": 2.97, "bonded": "N to 1 Si; Si to 1 Co and 2 Si"}}, "at_the_top": {"bonds_to_the_slab_Å": {"N5–Si(s)": [1.98]}, "own_bonds_Å": {"C1–N5": 1.5, "N5–C6": 1.5, "N5–Si10": 1.98, "Si10–H11": 1.5, "Si10–H12": 1.51, "Si10–H13": 1.51}, "bader_charge_e": -0.2, "bader_charges_e": {"C1": 0.26, "N5": -1.43, "C6": 0.26, "Si10": 2.45}, "work_function_eV": {"the_layer_alone": 5.28, "with_it": 4.69}, "wavenumbers_cm-1": "169i 81 94 112 197 223 243 254 299 322 344 451 479 547 697 841 852 895 977 1039 1067 1086 1145 1189 1380 1406 1415 1425 1438 1442 1991 2065 2116 2940 2941 3015 3028 3030 3060", "to_the_nearest_spectators_Å": ["H4–F(l) 2.27", "H3–F(l) 3.11"], "structure_Å": "C1 0.00 0.00 2.83; H2 0.32 0.15 3.87; H3 -0.27 0.96 2.38; H4 -0.88 -0.66 2.81; N5 1.12 -0.62 2.05; C6 1.44 -1.94 2.67; H7 0.61 -2.64 2.50; H8 1.61 -1.81 3.75; H9 2.35 -2.35 2.21; Si10 2.66 0.58 2.32; H11 1.92 1.87 2.50; H12 2.89 -0.03 3.67; H13 4.08 0.97 1.96; Si(s) 0.66 -0.87 0.14; F(l) -2.07 -2.59 2.65; F(l) -3.16 2.10 2.60"}}, "notes": ["The clean face's top is no saddle.", "In RPBE the reactant lies above the free molecule at this structure, so barriers and rates from that state mean little there."], "doubts": ["The barrier to getting through the layer from the gas has no estimate here, and may be what limits this step."], "notes_on_the_results": {"doubts": ["The clean face's top moves an atom of the slab by 0.89 Å, so it doesn't simply lie on the face as that was cut."]}, "run_times": ["a search for a fragment's layers with the learned potential PET-MAD (144 atoms): 6,274 s on 16 vCPUs (AMD EPYC).", "anneals by molecular dynamics, and relaxations with a learned potential, and not DFT (116 atoms): 152 s on one shared H100.", "relaxations with a learned potential, and not DFT (116 atoms): 1 s on one shared H100.", "rev-vdW-DF2 relaxation of a slab in our DFT code, 3 runs (116 atoms): 50 to 170 s each on 16 vCPUs (AMD EPYC, Intel Xeon).", "rev-vdW-DF2 single point on a slab in our DFT code, with a search for lower electronic states, 3 runs (116 to 129 atoms): 21 to 415 s each on 16 vCPUs (AMD EPYC).", "a search for a fragment's poses with the learned potential PET-MAD (121 atoms): 1,353 s on 16 vCPUs (AMD EPYC).", "a search for a step's saddles with the learned potential PET-MAD, 2 runs (121 to 129 atoms): 3,166 to 7,739 s each on 16 vCPUs (AMD EPYC, Intel Xeon).", "a search for a fragment's poses among spectators with the learned potential PET-MAD (129 atoms): 526 s on 16 vCPUs (AMD EPYC).", "rev-vdW-DF2 search for a saddle and its ends in our DFT code, with the learned potential PET-MAD choosing the steps (129 atoms): 1,224 s on 16 vCPUs (Intel Xeon).", "r²SCAN+rVV10 single point on a slab in our DFT code, with a search for lower electronic states, 2 runs (116 to 129 atoms): 180 to 209 s each on 16 vCPUs (AMD EPYC).", "optB88-vdW single point on a slab in our DFT code, with a search for lower electronic states, 2 runs (116 to 129 atoms): 80 to 100 s each on 16 vCPUs (AMD EPYC, Intel Xeon).", "RPBE single point on a slab in our DFT code, with a search for lower electronic states, 2 runs (116 to 129 atoms): 58 to 74 s each on 16 vCPUs (AMD EPYC, Intel Xeon).", "rev-vdW-DF2 force constants of an adsorbate by finite differences in our DFT code, 3 runs (129 atoms): 385 to 1,205 s each on 16 vCPUs (AMD EPYC, Intel Xeon)."]}